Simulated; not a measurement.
{"title": "Ca dissolved in Ag", "series": ["Ca in elemental metals, on the host's site", "Guests in Ag, on the host's site"], "method": "Plane-wave PAW DFT in our DFT code, in a neutral periodic cell of the ideal crystal, of fixed size, at 0 K, with no zero-point energy or spin–orbit coupling. The learned potential PET-MAD-S 1.6 proposed starting structures, and gives none of the values. r²SCAN relaxed them with quicker settings: a 2×2×2 k-mesh, a smearing of 0.2 eV, coarser grids, larger cores for a host's late metals, and plane waves that fade out around 390 eV. r²SCAN's energies are single points at those structures, on a 6×6×6 mesh (interpolated from a coarser one) with that cutoff at 450 eV and a search for lower electronic and magnetic states, and are extrapolated from a smearing of 0.1 eV to none. PBEsol, RPBE and optB86b-vdW gave single points on the coarse mesh, with spin only where r²SCAN has moments and with those structures stretched to each one's own lattice, and take r²SCAN's correction for the mesh.", "definitions": "A solution energy is that of putting one guest atom in the crystal, and is positive where that costs energy. The guest comes from face-centred cubic Ca. A removed host atom joins the host. A relaxation volume is by how much the defect would swell a free crystal, from the cell's pressure. The strain energy is roughly what that swelling would take off the solution energy, and hasn't been taken off. A route's highest saddle includes the making of any vacancy, and so is its activation energy in equilibrium, along its easiest direction. Routes and sites that aren't listed aren't compared, and may be lower.", "known_errors": "These solution energies haven't been checked against measurements. In metals, solutes' activation energies by vacancies were on average 6% off the measured ones, and their differences 74%. That misses our mark for the differences. In tests, a final mesh 1.6 times as dense moved 9 solution energies by 0.03 eV on average (0.9% of their size, and 0.06 eV at most). Cells of twice the size moved 15 solution energies by 0.05 eV on average (1.4% of their size, and 0.19 eV at most). VASP in our DFT code's place moved 9 solution energies by 0.01 eV on average (0.3% of their size, and 0.03 eV at most).", "host": {"name": "Ag", "structure": "face-centred cubic", "space_group": "Fm-3m (225)", "r²SCAN lattice constants, Å": [4.105, 4.105, 4.105], "r²SCAN bulk modulus, GPa": 104, "supercell": "108 sites, at least 12.31 Å from their images"}, "sites": {"on the Ag site": {"solution energy, eV": {"r²SCAN": -0.45, "PBEsol": -0.68, "RPBE": -0.54, "optB86b-vdW": -0.73}, "agreement": "r²SCAN, PBEsol, RPBE and optB86b-vdW put it from -0.73 to -0.45 eV, a spread of 62% of r²SCAN's value.", "in r²SCAN": {"guest's nearest atoms' distances, Å": {"Ag": [2.98, 2.98, 2.98, 2.98, 2.98, 2.98, 2.98, 2.98, 2.98, 2.98, 2.98, 2.98]}, "guest's Bader charge, e": 1.35, "guest's Bader volume, Å³": 12.3, "guest's moment, μB": 0.0, "relaxation volume, Å³": 10.1, "those distances in the perfect crystal, Å": {"Ag": [2.9, 2.9, 2.9, 2.9, 2.9, 2.9, 2.9, 2.9, 2.9, 2.9, 2.9, 2.9]}, "guest's distance from the site, Å": 0.0, "largest move of a host atom, Å": 0.08, "strain energy of the fixed cell, eV": 0.02, "atoms around the guest (x y z from it, Å)": "Ag 0.00 -2.11 2.11; Ag 2.11 -2.11 0.00; Ag -2.11 -2.11 0.00; Ag -2.11 0.00 2.11; Ag 2.11 0.00 2.11; Ag -2.11 2.11 0.00; Ag -2.11 0.00 -2.11; Ag 0.00 -2.11 -2.11; Ag 2.11 0.00 -2.11; Ag 0.00 2.11 2.11; Ag 0.00 2.11 -2.11; Ag 2.11 2.11 0.00"}}}, "compared": {"each route's highest saddle over the guest on its lowest site, eV": {"by vacancies": {"r²SCAN": 1.22, "PBEsol": 1.48, "RPBE": 0.96, "optB86b-vdW": 1.39}}}, "run_times": ["r²SCAN relaxation of the perfect supercell, in our DFT code (108 atoms): 87 s on 16 vCPUs (AMD EPYC).", "r²SCAN single points at the full cutoff, on the fine mesh with a search for lower electronic states, and on the coarse mesh, in our DFT code, 2 runs (108 atoms): 44 to 46 s each on one H100.", "single points in PBEsol, RPBE, optB86b-vdW, in our DFT code, 2 runs (108 atoms): 12 to 13 s each on one H100.", "relaxations of a reference crystal or molecule in each functional, in our DFT code, 4 runs (1 to 4 atoms): 12 to 19 s each on 8 vCPUs (AMD EPYC, Intel Xeon, Intel Xeon 6975P-C).", "a search for single sites' forms with the learned potential PET-MAD-S 1.6, which only proposes structures (108 atoms): 79 s on 4 vCPUs (AMD EPYC).", "r²SCAN relaxations of one site, in our DFT code (108 atoms): 134 s on 8 vCPUs (AMD EPYC 9755)."]}